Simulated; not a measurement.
{"material": "amorphous SiO₂/largely crystalline HfO₂ with an oxide layer of 50% In and 50% Sc", "family": "dipole layers between amorphous silica and largely crystalline hafnia", "design": {"dopant": "In", "codopant": "Sc", "share": 50}, "added_cations_1e14_per_cm2": {"In": 3.63, "Sc": 3.63}, "method": "Learned potentials made this structure. NEP89 quenched the two films, and PET-MAD relaxed them, and then, with every mass set to 25 u, melted the middle of the stack at 5000 K, held it at 3200 K for 4.5 ps, cooled it to 1400 K in 9 ps and then to 100 K, and relaxed it. r²SCAN at 500 eV (PAW, Γ point, dipole correction) then relaxed it for up to 12 steps, towards 0.12 eV/Å. Atoms tagged 0 stayed where the potentials put them, and those tagged 2 moved as one body. The undoped stacks' and crystalline oxides' values were calculated beforehand in the DFT code, with the same PAW files. A threshold shift is the vacuum step of a blank, which is the same stack with a layer of HfO₂, less this stack's.", "check_against_measurements": "This method missed its check: for six elements, differences between mean shifts were 0.32 V off, where 0.25 was allowed and predicting no change gives 0.44. That supports a large change's direction, and not its size. The other quantities are unchecked. No measured shift was compared for In. Measured with Sc alone, in other stacks: −0.05 V for a whole film of its oxide, with fixed charge taken out (Adachi et al., ECS Transactions 11(4), 157, 2007).", "limits": "There is no silicon channel, gate metal or fixed charge, and the layer was put at the interface by hand. The potentials have no explicit long-range electrostatics. PET-MAD's energies favour large dipoles more than r²SCAN's do, so it probably exaggerates differences between layers. The slab's free faces can set its gap. The melt's height is fixed by an assumed volume for each oxide, which the added thickness mostly repeats.", "note": "This is one small glass. Its step scatters from glass to glass by 0.6 to 1.2 V, depending on the layer, so only the mean of many is a prediction. A state's shares are as the DFT code divides it among the atoms, and another division would give other shares.", "zero_of_the_shifts": "The blank only adds HfO₂ to HfO₂, which should shift nothing, yet its vacuum step lies 0.26 ± 0.05 V from that of the stack with no layer, for an unknown cause. So the zero of these shifts is unsure by about that much, and those from the blank were mostly more negative than the measured ones. This layer's mean shift is negative from the blank and positive from the stack with no layer, so the calculation doesn't show which way it moves a threshold.", "threshold_shift_of_all_cells_V": {"mean": -0.08, "standard_error": 0.066, "cells": 127, "mean_from_the_stack_with_no_layer": 0.192}, "r2SCAN": {"vacuum_step_hafnia_less_silica_eV": -0.856, "slab_gap_eV": 3.764, "highest_filled_state_shares": {"Si": 0.0, "O": 0.95, "Hf": 0.04, "Sc": 0.01, "In": 0.0}, "lowest_empty_state_shares": {"Si": 0.04, "O": 0.55, "Hf": 0.08, "Sc": 0.05, "In": 0.29}, "threshold_shift_V": -0.771, "largest_force_left_eV_per_angstrom": 0.106, "dopants": {"In": {"effective_coordination_number": 4.84, "oxygen_bond_angstrom": 2.121, "share_of_its_oxygens_on_Si": 0.35, "share_of_its_oxygens_on_Hf": 0.76}, "Sc": {"effective_coordination_number": 5.17, "oxygen_bond_angstrom": 2.1, "share_of_its_oxygens_on_Si": 0.32, "share_of_its_oxygens_on_Hf": 0.86}}, "Si_O_Si_bridges": 40, "oxygens_on_one_Si": 15, "O_O_bonds": 0}, "structure_from_the_learned_potentials": {"cell_angstrom": [10.5, 10.5, 29.0], "elements": "Si Si O O Si O O Si O Si Si Si O O O O Si Si O O O O Si O O O O O Si O Si O O O O O Si O Si O Si O O O O O O O O O Si O Si Si Si Si O Si O O O O O Si Si O O O O O O Si O O O O O O Hf O O O O O Hf O O Hf O Hf O O Hf O O O Hf Hf O Hf Hf O O Hf O O O O Hf Hf O Hf Hf Hf O O O O Hf O O O O O O O Hf O Hf Hf O O Hf O O O O Hf Hf Hf O Hf O O Sc In O O In O O Sc In O Sc O O O O In O Sc O O", "tags": "10011110111001011101001010100101101010011100011111101000111000010011101011221221211222222111112112122221121222212121111222111111212221212121112211111111111111111111", "positions_angstrom": [[8.619, 2.12, 11.739], [10.06, 7.42, 6.491], [2.42, 7.739, 7.63], [3.756, 8.172, 9.965], [1.054, 9.124, 11.865], [0.49, 3.526, 9.531], [8.605, 3.658, 10.867], [6.4, 3.985, 7.038], [5.913, 0.042, 11.119], [1.292, 1.476, 12.131], [9.865, 7.81, 13.864], [7.18, 6.887, 6.185], [9.618, 8.591, 7.543], [4.779, 0.689, 13.5], [2.889, 2.609, 8.554], [0.891, 9.523, 10.28], [10.142, 4.48, 10.489], [7.784, 4.789, 9.727], [6.654, 5.325, 6.095], [0.382, 4.942, 11.778], [2.307, 5.9, 5.834], [6.117, 7.909, 5.454], [5.126, 5.021, 11.245], [0.992, 3.598, 7.028], [4.235, 4.204, 10.165], [8.722, 7.001, 5.625], [3.173, 7.099, 15.415], [6.251, 1.048, 8.602], [8.091, 9.01, 7.908], [10.173, 8.602, 12.493], [3.432, 8.661, 8.48], [2.04, 1.281, 10.679], [8.914, 6.586, 13.467], [0.709, 1.144, 8.475], [9.205, 5.58, 9.693], [4.889, 4.062, 7.607], [1.788, 6.34, 15.56], [2.571, 5.163, 8.308], [4.986, 8.916, 6.079], [6.309, 9.929, 18.463], [1.632, 0.236, 9.474], [3.588, 2.693, 18.182], [0.806, 8.001, 5.587], [0.138, 6.085, 7.252], [6.625, 2.439, 6.456], [2.183, 7.978, 12.01], [8.096, 1.255, 10.497], [7.75, 1.994, 13.08], [0.768, 7.11, 14.426], [6.524, 5.428, 10.452], [3.727, 7.812, 11.542], [2.778, 10.134, 8.472], [5.744, 0.933, 18.318], [1.266, 2.675, 8.363], [3.678, 4.028, 8.674], [6.469, 0.862, 6.977], [5.543, 4.157, 12.5], [5.603, 10.049, 12.664], [10.208, 1.896, 11.914], [7.447, 4.266, 8.237], [7.717, 10.283, 6.921], [4.834, 8.659, 7.686], [3.55, 8.438, 5.393], [6.938, 0.308, 9.909], [1.484, 5.181, 7.082], [7.299, 7.582, 7.671], [1.974, 2.53, 13.107], [7.706, 9.465, 9.405], [6.897, 9.629, 13.526], [5.354, 0.035, 6.052], [4.3, 6.323, 11.7], [2.321, 7.546, 6.015], [5.212, 1.243, 16.808], [5.159, 4.817, 19.646], [3.547, 4.292, 23.556], [5.992, 7.786, 23.604], [8.007, 0.825, 19.865], [6.312, 6.034, 21.792], [7.429, 0.786, 22.072], [2.528, 7.831, 19.835], [3.591, 6.031, 21.596], [8.704, 3.094, 17.187], [5.276, 9.083, 15.973], [8.846, 9.534, 21.595], [7.43, 4.286, 22.078], [8.8, 7.787, 23.553], [3.546, 0.787, 23.547], [2.181, 7.784, 22.073], [5.988, 0.782, 23.597], [9.849, 7.56, 17.183], [2.002, 0.786, 19.959], [9.441, 5.904, 16.001], [8.219, 9.365, 19.287], [8.267, 0.453, 15.884], [8.794, 0.788, 23.548], [5.02, 7.288, 18.729], [7.228, 9.18, 15.441], [10.094, 6.034, 23.181], [1.148, 6.286, 17.093], [2.181, 4.286, 22.078], [4.846, 9.532, 23.175], [6.311, 2.536, 21.79], [1.066, 9.535, 21.794], [5.012, 3.603, 16.874], [8.137, 8.603, 17.372], [5.991, 4.281, 23.607], [6.626, 7.169, 15.22], [8.84, 2.54, 21.595], [4.843, 6.033, 23.183], [2.178, 0.786, 22.076], [3.59, 2.542, 21.597], [7.011, 5.957, 19.014], [7.432, 7.784, 22.077], [3.472, 5.973, 19.261], [1.062, 6.034, 21.786], [0.353, 0.811, 18.045], [3.89, 3.135, 15.26], [7.302, 7.777, 19.988], [8.49, 2.683, 19.22], [8.798, 4.292, 23.553], [3.594, 9.532, 21.591], [1.061, 2.535, 21.786], [8.955, 6.078, 18.429], [6.517, 3.389, 15.328], [2.546, 4.157, 19.931], [6.311, 2.506, 18.539], [8.412, 2.345, 15.207], [0.829, 9.003, 16.942], [10.093, 9.534, 23.183], [1.367, 9.603, 18.844], [0.742, 7.782, 23.603], [0.737, 0.786, 23.605], [4.843, 2.535, 23.182], [6.409, 5.281, 17.167], [0.741, 4.282, 23.604], [10.338, 3.468, 19.247], [3.55, 7.785, 23.546], [1.507, 2.458, 18.8], [10.092, 2.535, 23.18], [1.871, 2.746, 15.122], [1.574, 4.842, 14.875], [4.536, 2.939, 19.881], [6.317, 9.533, 21.784], [8.84, 6.036, 21.595], [10.164, 4.608, 17.408], [7.621, 5.44, 15.105], [10.382, 1.946, 15.04], [2.057, 0.771, 15.653], [5.342, 2.607, 13.72], [8.917, 4.045, 14.214], [3.809, 5.252, 17.374], [4.458, 9.175, 19.552], [3.763, 10.367, 16.099], [4.837, 0.875, 19.699], [10.399, 5.176, 13.663], [9.364, 8.703, 15.12], [1.235, 3.308, 17.019], [3.277, 9.676, 18.071], [4.61, 8.787, 12.455], [4.925, 7.01, 16.48], [10.092, 8.608, 19.13], [0.034, 0.186, 16.098], [7.61, 4.275, 19.972], [1.378, 10.459, 12.739]]}, "structure_after_r2SCAN": {"cell_angstrom": [10.5, 10.5, 29.0], "elements": "Si Si O O Si O O Si O Si Si Si O O O O Si Si O O O O Si O O O O O Si O Si O O O O O Si O Si O Si O O O O O O O O O Si O Si Si Si Si O Si O O O O O Si Si O O O O O O Si O O O O O O Hf O O O O O Hf O O Hf O Hf O O Hf O O O Hf Hf O Hf Hf O O Hf O O O O Hf Hf O Hf Hf Hf O O O O Hf O O O O O O O Hf O Hf Hf O O Hf O O O O Hf Hf Hf O Hf O O Sc In O O In O O Sc In O Sc O O O O In O Sc O O", "tags": "10011110111001011101001010100101101010011100011111101000111000010011101011221221211222222111112112122221121222212121111222111111212221212121112211111111111111111111", "positions_angstrom": [[8.621, 2.158, 11.647], [10.06, 7.42, 6.491], [2.42, 7.739, 7.63], [3.786, 8.132, 9.939], [1.065, 9.107, 11.794], [0.44, 3.516, 9.485], [8.615, 3.718, 10.846], [6.4, 3.985, 7.038], [5.957, 0.086, 11.1], [1.26, 1.47, 12.078], [9.988, 7.57, 13.648], [7.18, 6.887, 6.185], [9.618, 8.591, 7.543], [4.928, 0.537, 13.531], [2.889, 2.609, 8.554], [0.894, 9.495, 10.216], [10.161, 4.54, 10.425], [7.785, 4.826, 9.712], [6.654, 5.325, 6.095], [0.523, 5.002, 11.63], [2.307, 5.9, 5.834], [6.117, 7.909, 5.454], [5.145, 4.999, 11.226], [0.992, 3.598, 7.028], [4.255, 4.174, 10.154], [8.722, 7.001, 5.625], [3.353, 7.034, 15.197], [6.251, 1.048, 8.602], [8.091, 9.01, 7.908], [10.212, 8.45, 12.326], [3.432, 8.661, 8.48], [2.05, 1.241, 10.66], [9.082, 6.329, 13.235], [0.709, 1.144, 8.475], [9.197, 5.627, 9.649], [4.889, 4.062, 7.607], [1.993, 6.238, 15.351], [2.571, 5.163, 8.308], [4.986, 8.916, 6.079], [6.546, 9.78, 18.196], [1.627, 0.227, 9.45], [3.817, 2.515, 17.954], [0.806, 8.001, 5.587], [0.138, 6.085, 7.252], [6.625, 2.439, 6.456], [2.274, 8.066, 12.007], [8.139, 1.318, 10.37], [7.705, 1.89, 12.936], [0.916, 6.946, 14.229], [6.516, 5.472, 10.415], [3.784, 7.781, 11.517], [2.778, 10.134, 8.472], [5.973, 0.776, 18.067], [1.266, 2.675, 8.363], [3.678, 4.028, 8.674], [6.469, 0.862, 6.977], [5.622, 4.113, 12.442], [5.746, 9.952, 12.605], [10.202, 1.929, 11.843], [7.447, 4.266, 8.237], [7.717, 10.283, 6.921], [4.834, 8.659, 7.686], [3.55, 8.438, 5.393], [6.975, 0.328, 9.884], [1.484, 5.181, 7.082], [7.299, 7.582, 7.671], [1.992, 2.55, 12.978], [7.722, 9.465, 9.405], [7.095, 9.528, 13.354], [5.354, 0.035, 6.052], [4.267, 6.262, 11.692], [2.321, 7.546, 6.015], [5.476, 1.102, 16.553], [5.374, 4.636, 19.348], [3.755, 4.126, 23.297], [6.2, 7.621, 23.344], [8.227, 0.656, 19.619], [6.52, 5.869, 21.532], [7.637, 0.621, 21.812], [2.736, 7.686, 19.565], [3.799, 5.866, 21.336], [8.922, 2.961, 17.006], [5.489, 8.919, 15.76], [9.054, 9.368, 21.336], [7.637, 4.12, 21.818], [9.008, 7.621, 23.293], [3.754, 0.622, 23.288], [2.388, 7.618, 21.814], [6.195, 0.616, 23.337], [10.04, 7.402, 16.887], [2.224, 0.602, 19.705], [9.665, 5.637, 15.735], [8.447, 9.198, 19.037], [8.549, 0.286, 15.629], [9.001, 0.623, 23.289], [5.23, 7.134, 18.509], [7.428, 9.024, 15.268], [10.302, 5.869, 22.921], [1.345, 6.168, 16.884], [2.388, 4.12, 21.818], [5.053, 9.367, 22.916], [6.519, 2.371, 21.53], [1.274, 9.37, 21.534], [5.246, 3.496, 16.695], [8.31, 8.402, 17.148], [6.199, 4.116, 23.348], [6.838, 7.022, 14.963], [9.047, 2.374, 21.336], [5.05, 5.867, 22.924], [2.385, 0.621, 21.817], [3.798, 2.377, 21.338], [7.219, 5.816, 18.776], [7.64, 7.618, 21.818], [3.674, 5.824, 19.009], [1.269, 5.868, 21.527], [0.606, 0.667, 17.768], [4.139, 3.006, 15.079], [7.521, 7.625, 19.741], [8.713, 2.524, 19.03], [9.006, 4.126, 23.294], [3.801, 9.366, 21.332], [1.268, 2.369, 21.527], [9.164, 5.935, 18.174], [6.752, 3.287, 15.187], [2.757, 4.005, 19.678], [6.54, 2.345, 18.319], [8.636, 2.22, 15.107], [1.02, 8.852, 16.636], [10.3, 9.368, 22.923], [1.597, 9.442, 18.538], [0.95, 7.617, 23.344], [0.944, 0.621, 23.346], [5.05, 2.369, 22.923], [6.609, 5.181, 16.94], [0.948, 4.117, 23.344], [10.56, 3.292, 19.055], [3.757, 7.62, 23.286], [1.731, 2.297, 18.59], [10.299, 2.37, 22.921], [2.128, 2.662, 14.993], [1.838, 4.735, 14.696], [4.772, 2.765, 19.647], [6.524, 9.368, 21.524], [9.047, 5.871, 21.336], [10.384, 4.483, 17.257], [7.804, 5.27, 14.829], [10.609, 1.901, 14.921], [2.298, 0.671, 15.419], [5.616, 2.466, 13.574], [9.061, 3.811, 13.903], [3.997, 5.126, 17.116], [4.656, 9.032, 19.283], [4.028, 10.264, 15.77], [5.063, 0.702, 19.446], [10.605, 4.936, 13.555], [9.48, 8.419, 14.922], [1.473, 3.217, 16.848], [3.499, 9.528, 17.772], [4.772, 8.69, 12.378], [5.124, 6.87, 16.232], [10.315, 8.459, 18.829], [0.306, 0.069, 15.821], [7.825, 4.126, 19.724], [1.249, 10.453, 12.7]]}, "run_times": ["melt and quench of 2 cells with the learned potential PET-MAD, 64 runs (164 atoms): 2,557 to 7,213 s each on 4 vCPUs (AMD EPYC, Intel Xeon).", "r²SCAN relaxation, 128 runs (164 atoms): 101 to 719 s each on 16 vCPUs (AMD EPYC, Intel Xeon).", "HSE06 single point, 4 runs (164 atoms): 594 to 761 s each on 16 vCPUs (AMD EPYC, Intel Xeon)."]}